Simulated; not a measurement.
{"formula": "Sr2Pd2Ge3", "space_group": "Cmcm", "property": "orbital make-up of the electronic states", "method": {"name": "r²SCAN, with Löwdin's projections of the states", "program": "our DFT code", "known_error": "In our tests on 61 crystals, our DFT code and VASP agreed within 0.05 eV on a centre and 1 point on a share nine times in ten, but another choice of orbitals often changes a share by 10 to 60% of itself, and typically moves a centre by 0.1 eV, or by 0.3 for an early metal's d and 0.7 for a metal's p."}, "notes": ["Our DFT code projects the states on free atoms' orbitals, made orthogonal by Löwdin's method, and our own script averages over energy, so counts and shares are approximate.", "A shell's centre is the mean energy of the middle 80% of its filled states, over all its element's atoms, and its marks are the means around their 10% and 90% points. Its count includes its share of the bonds, so a formally empty shell has one too.", "Energies are from the Fermi level, and states are counted down to −12 eV, or −17 for Ge 4s and Ge 4p. A shell may have gaps between its marks, so its centre is a mean and needn't be a level. Weight in a distant band can pull a mark far out, and the centre too.", "Densities of states are of both spins, and are converged to about 5%, except beside narrow peaks and in dips. Those at the Fermi level are averaged over about 0.1 eV, so beside a steep edge they take in its tail.", "The rest of the states lies in shells that aren't named, such as most elements' outer s, or in no orbital, as between the atoms. Most metals' empty p shells aren't projected on, so their neighbours' counts and shares take in part of that weight.", "The empty d shell of Sr is projected on for the shares, and not for the counts.", "The d shell of Sr is wide enough to take in part of the neighbours' states, so its weight at the Fermi level can be too high."], "values": {"filled_shells": {"Pd 4d": {"electrons_per_atom": 9.4, "centre_eV": -2.91, "lower_mark_eV": -4.2, "upper_mark_eV": -1.6}, "Ge 4s": {"electrons_per_atom": 1.5, "centre_eV": -8.43, "lower_mark_eV": -10.5, "upper_mark_eV": -3.4}, "Ge 4p": {"electrons_per_atom": 3.2, "centre_eV": -2.52, "lower_mark_eV": -5.6, "upper_mark_eV": -0.4}}, "states_at_the_fermi_level_per_eV_per_atom": 0.43, "mean_states_per_eV_per_atom_in_ranges_from_the_fermi_level": {"−1.5 to 0 eV": 0.53, "−0.3 to 0 eV": 0.51, "0 to 0.3 eV": 0.33, "0 to 1.5 eV": 0.35}, "shares_at_the_fermi_level_percent": {"Ge 4p": 49, "Sr 4d": 23, "Pd 4d": 19, "Ge 4s": 3, "the rest": 6}, "states_at_the_fermi_level_per_eV_per_atom_of_its_element": {"Sr 4d": 0.34, "Pd 4d": 0.29, "Ge 4s": 0.029, "Ge 4p": 0.49}}, "structure": {"cell": {"a": 4.472, "b": 18.712, "c": 7.203}, "sites": [["Sr", "4c", 0, 0.061, 0.25], ["Sr", "4c", 0, 0.8429, 0.25], ["Pd", "8f", 0, 0.3051, 0.551], ["Ge", "4c", 0, 0.2276, 0.25], ["Ge", "8f", 0, 0.4403, 0.075]], "relaxed_in": "r²SCAN", "starting_structure": "a calculated one from the Alexandria database"}, "ground_state": {"method": "r²SCAN", "program": "our DFT code", "energy_above_hull_meV_per_atom": 95, "magnetic_order": "none"}, "notes_on_the_results": {"notes": ["Within 1.5 eV of the Fermi level the density of states, per eV and atom and averaged over about 0.1 eV, is highest (0.66) at the lower end of that range. Within 1.5 eV of the Fermi level it is lowest (0.23) at the upper end of that range."]}, "run_times": {"this_property": ["Our DFT code, r²SCAN single point with density of states, 2 runs (14 atoms, 320 k-points, 2,025-point k-mesh for the density of states): 1.7 to 2.3 min each on 16 vCPUs (Intel Xeon).", "Of these, the runs added for the analysis of the shells (methods run: r²SCAN) used 27 vCPU-minutes.", "Of these, the runs added for the analysis of the Fermi level (methods run: r²SCAN) used 37 vCPU-minutes.", "A calculation may also rest on runs that weren't added for it."]}}